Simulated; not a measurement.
{"property": "hyperfine couplings of a paramagnetic defect, as ESR and ENDOR would see them", "host": "zircon, ZrSiO₄", "formula": "ZrSiO4", "defect": "Al on a site of Si", "symbol": "Al_Si", "charge": 0, "spin_S": "1/2", "method": "Every coupling is calculated by DFT, and not measured, in the plane-wave PAW program VASP 6.6.1 (a patched build), with the tensors as in Szász, Hornos, Marsman and Gali (Phys. Rev. B 88, 075202). Each is under its method's name: the screened hybrid HSE06; DD-PBE0, an unscreened hybrid with a share of 1/ε∞ = 0.257 of exact exchange (with ε∞ from r²SCAN in our DFT code); the meta-GGA r²SCAN; or the GGA PBEsol. With less exact exchange a trapped carrier tends to spread further. The cell has 180 sites, on r²SCAN's lattice from our DFT code, with the Γ point alone, a cutoff of 400 eV and the PAW files Al_GW, O, Si_GW and Zr_sv_GW. The starting structure and the spin came from an earlier search over sites, shapes and spins, in r²SCAN and HSE06 in our DFT code. HSE06 relaxed it at that spin, aiming at forces under 0.05 eV/Å. Each method was then made self-consistent at that one structure and spin, from HSE06's orbitals. The contact term includes VASP's perturbative term for the core's polarisation at O, which VASP finds with a GGA's potential in every method. It leaves out the frozen core's polarisation at Al, Si and Zr. The calculation is scalar-relativistic, with no spin–orbit coupling, and so has no g shift and no orbital term. It has no vibrations either. Nuclear spins, moments and abundances are from EasySpin's table, after Stone (IAEA INDC(NDS)-0658 and 0650).", "lab_check": "For nuclei other than transition-metal guests' own, the method passed its check against 73 measured couplings of 45 centres: HSE06's median error in a coupling's size was 7%, with 65 within 30%. DD-PBE0's was 7%, r²SCAN's 10% and PBEsol's 19%. HSE06's median error in 16 measured quadrupole couplings' sizes was 8%, and 58 of 71 centres had the point group of their source's model. Signs weren't checked, and many of the measured values were read from abstracts or from others' tables. Another 8 measured centres have no finished calculation.", "known_error": "In tests in HSE06 on a few centres, the largest coupling of the atom with the most spin changed by up to 7% in a cell twice as large (5 centres, in SiC, AlN, Si₃N₄ and HfO₂), by up to 3% with a higher cutoff and finer grids (9 centres), and by under 1% when relaxed further (10). In the first two of those tests, weaker couplings changed by up to 11% and 6%. All of those were at the Γ point. For five more centres in smaller cells of InGaZnO₄, In₂O₃ and ZnO, three of them at a mean-value point, the higher cutoff and finer grids changed none by over 4%. In narrower gaps the spin reaches further, and the errors are larger: for Se⁺ in Si, in PBEsol, 512 sites on a mesh changed the nearest Si's coupling by about 20%, and a weaker one by over a factor of two. Each PAW file was tested on a few small radicals or free ions, against all-electron X2C in PySCF in the same functional, with the coupling's operator by our own code. Each isotope below has VASP's error in a for the worst test with s-like spin, and for the worst with pure p or d spin, whose a comes from polarisation alone, where there was such a test. Those errors are percentages of the all-electron HSE06 value, and a positive one lies on the side away from zero. With p or d spin, much of r²SCAN's and PBEsol's difference from HSE06 in a is this error in the core's treatment, so b and the atoms' spins compare the functionals more fairly. The field gradients weren't tested in that way. Quadrupole couplings of B, Zn, Ga, Ge and In may be somewhat off. Searching 61 defects again, with three times the random moves, found a lower state at 7 of their 183 stable charges (4%).", "definitions": "Couplings are for H = S·A·I, with the state's whole spin S, and include the sign of the isotope's magnetic moment. The isotropic part a is the contact term. The axial part b is half of the dipolar principal value of largest size, so an axial tensor has a + 2b along its axis and a − b across it. At g = 2, 28.0 MHz splits a line by 1 mT. Vzz is the electric field gradient's principal value of largest size, and η is |Vxx − Vyy|/|Vzz|. In the methods other than HSE06, b and Vzz are from the principal values whose axes lie nearest to HSE06's. An atom's spin is the net spin, in electrons, of all the space that is nearer to it than to any other atom, so a vacancy's is shared among its neighbours. The parts by angular momentum are those within its PAW sphere, which misses much of a diffuse orbital and can take in some of a neighbour's. Places are in Å from the defect's middle. They and the axes are in the Cartesian frame of the primitive cell below. A small v is a vacancy.", "notes": ["The search met a lower state, at this charge or another, in which the host had rearranged further or another defect had formed. That state wasn't taken as a start.", "The quadrupole coupling of Al may be somewhat too small, through its PAW file.", "A small a of Zr is rough, and wasn't used in finding the point group. The couplings were calculated with VASP's fine grid doubled. "], "structure_in_HSE06": {"in_words": "One Al lies on a 4-fold site of Si, with 4 O at 1.70 to 1.82 Å.", "atoms_as_element_x_y_z_spin": ["Al 0.00 0.00 0.00 -0.01", "O -1.12 0.00 1.29 0.02", "O 0.14 1.27 -1.13 0.02", "O 0.14 -1.27 -1.13 0.02", "O 1.41 0.00 1.15 0.85", "Zr 0.17 0.00 -2.94 0.00"]}, "spin_on_all_atoms_by_element": {"HSE06": {"Al": -0.01, "O": 1.03, "Si": 0.0, "Zr": -0.02}, "DD-PBE0": {"Al": -0.01, "O": 1.03, "Si": 0.0, "Zr": -0.02}, "r²SCAN": {"Al": -0.01, "O": 1.04, "Si": -0.01, "Zr": -0.03}, "PBEsol": {"Al": -0.01, "O": 1.04, "Si": -0.01, "Zr": -0.03}}, "isotopes": {"²⁷Al": {"I": "5/2", "γ/2π_MHz/T": 11.103, "Q_barn": 0.1466, "natural_abundance_percent": 100.0, "tests_on_radicals": {"with s-like spin": {"all_electron_a_in_HSE06_MHz": 640, "VASP's_error_percent": {"HSE06": -1, "r²SCAN": -5, "PBEsol": 0}}, "with pure p spin": {"all_electron_a_in_HSE06_MHz": -118, "VASP's_error_percent": {"HSE06": 4, "r²SCAN": 11, "PBEsol": -4}}, "VASP's_error_in_b_in_HSE06_percent": 0}}, "¹⁷O": {"I": "5/2", "γ/2π_MHz/T": -5.774, "Q_barn": -0.0256, "natural_abundance_percent": 0.038, "tests_on_radicals": {"with s-like spin": {"all_electron_a_in_HSE06_MHz": -275, "VASP's_error_percent": {"HSE06": 3, "r²SCAN": 15, "PBEsol": 6}}, "with pure p spin": {"all_electron_a_in_HSE06_MHz": -58.8, "VASP's_error_percent": {"HSE06": 5, "r²SCAN": 69, "PBEsol": 19}}, "VASP's_error_in_b_in_HSE06_percent": 2}}, "⁹¹Zr": {"I": "5/2", "γ/2π_MHz/T": -3.975, "Q_barn": -0.176, "natural_abundance_percent": 11.22, "tests_on_radicals": {"with pure d spin": {"all_electron_a_in_HSE06_MHz": 241, "VASP's_error_percent": {"HSE06": 16, "r²SCAN": 58}}, "with s-like spin": {"all_electron_a_in_HSE06_MHz": -255, "VASP's_error_percent": {"HSE06": -12, "r²SCAN": -9, "PBEsol": -10}}, "VASP's_error_in_b_in_HSE06_percent": 0}}, "²⁹Si": {"I": "1/2", "γ/2π_MHz/T": -8.465, "natural_abundance_percent": 4.6832, "tests_on_radicals": {"with s-like spin": {"all_electron_a_in_HSE06_MHz": -416, "VASP's_error_percent": {"HSE06": 1, "r²SCAN": -5, "PBEsol": 2}}, "with pure p spin": {"all_electron_a_in_HSE06_MHz": -145, "VASP's_error_percent": {"HSE06": 3, "r²SCAN": -15, "PBEsol": 8}}, "VASP's_error_in_b_in_HSE06_percent": -1}}}, "about_the_shells": "No symmetry was imposed on the runs. The approximate point group has those of the crystal's operations that keep the nearby atoms within 0.07 Å (0.2 Å in a flexible network, if its bonds match), and the main spins and their couplings within 15%, in HSE06 or on a mesh if one was run. Spins and tensors are averaged over it, since the supercell and its k-point often have less symmetry than the defect. Where they split like nuclei by more than that, the group found is too low. A shell is the nuclei of one element that lie about as far from the defect's middle and whose principal values match within about 5% of the largest, by symmetry or by chance. Its values are their mean, and its place, neighbours and axis are those of one of them. Only the defect's own atoms, those with the most spin and the most strongly coupled are given, and none that lies nearly as close to the defect's image in the next cell. The values are for one frozen structure, whose spin can be gathered on fewer atoms than ESR finds. A real centre that hops or tunnels between like distortions shows their average, and one on another of the host's sites may differ.", "approximate_point_group": "Cs", "shells": [{"nucleus": "²⁷Al", "count": 1, "role": "the defect's own", "place_Å": "0.00 0.00 0.00", "from_the_nearest_atom_with_the_most_spin_Å": 1.82, "neighbours": "4 O at 1.70 to 1.82 Å", "spin_on_each_atom": {"HSE06": -0.005, "DD-PBE0": -0.005, "r²SCAN": -0.009, "PBEsol": -0.005}, "spin_in_its_sphere_in_HSE06": {"s": -0.003, "p": -0.006}, "isotropic_a_MHz": {"HSE06": -21.8, "DD-PBE0": -21.7, "r²SCAN": -22.8, "PBEsol": -18.1}, "axial_b_MHz": {"HSE06": 1.45, "DD-PBE0": 1.46, "r²SCAN": 1.1, "PBEsol": 0.77}, "principal_values_in_HSE06_MHz": [-23.6, -22.8, -18.9], "axis_of_b_in_HSE06": "0.68 0.00 0.74", "quadrupole_coupling_eQVzz/h_MHz": {"HSE06": 13.5, "DD-PBE0": 13.6, "r²SCAN": 12.0, "PBEsol": 11.0}, "η_in_HSE06": 0.95}, {"nucleus": "¹⁷O", "count": 1, "role": "the one with the most spin in HSE06", "place_Å": "1.41 0.00 1.15", "neighbours": "1 Al at 1.82 Å and 2 Zr at 2.22 to 2.36 Å", "spin_on_each_atom": {"HSE06": 0.853, "DD-PBE0": 0.861, "r²SCAN": 0.692, "PBEsol": 0.487}, "spin_in_its_sphere_in_HSE06": {"s": 0.012, "p": 0.675}, "isotropic_a_MHz": {"HSE06": -47.1, "DD-PBE0": -47.7, "r²SCAN": -81.4, "PBEsol": -17.7}, "core's_part_of_a_in_HSE06_MHz": 106, "axial_b_MHz": {"HSE06": -126, "DD-PBE0": -127, "r²SCAN": -104, "PBEsol": -70.5}, "principal_values_in_HSE06_MHz": [-299, 79.9, 77.8], "axis_of_b_in_HSE06": "0.00 1.00 0.00", "quadrupole_coupling_eQVzz/h_MHz": {"HSE06": -14.6, "DD-PBE0": -14.8, "r²SCAN": -11.5, "PBEsol": -6.91}, "η_in_HSE06": 0.17}, {"nucleus": "¹⁷O", "count": 2, "place_Å": "0.21 -2.06 2.61", "from_the_nearest_atom_with_the_most_spin_Å": 2.8, "neighbours": "1 Si at 1.63 Å and 2 Zr at 2.13 to 2.31 Å", "spin_on_each_atom": {"HSE06": 0.028, "DD-PBE0": 0.027, "r²SCAN": 0.038, "PBEsol": 0.041}, "spin_in_its_sphere_in_HSE06": {"s": 0.001, "p": 0.026}, "isotropic_a_MHz": {"HSE06": -4.84, "DD-PBE0": -4.85, "r²SCAN": -5.84, "PBEsol": -2.44}, "core's_part_of_a_in_HSE06_MHz": 4.21, "axial_b_MHz": {"HSE06": -5.33, "DD-PBE0": -5.19, "r²SCAN": -6.7, "PBEsol": -6.57}, "principal_values_in_HSE06_MHz": [-15.5, 0.56, 0.42], "axis_of_b_in_HSE06": "0.62 0.60 -0.50", "quadrupole_coupling_eQVzz/h_MHz": {"HSE06": 2.85, "DD-PBE0": 2.84, "r²SCAN": 2.5, "PBEsol": 2.23}, "η_in_HSE06": 0.89}, {"nucleus": "⁹¹Zr", "count": 1, "place_Å": "3.59 0.00 1.59", "from_the_nearest_atom_with_the_most_spin_Å": 2.22, "neighbours": "8 O at 2.07 to 2.30 Å", "spin_on_each_atom": {"HSE06": -0.01, "DD-PBE0": -0.01, "r²SCAN": -0.012, "PBEsol": -0.009}, "spin_in_its_sphere_in_HSE06": {"s": -0.002, "p": -0.001, "d": -0.008}, "isotropic_a_MHz": {"HSE06": 8.78, "DD-PBE0": 8.74, "r²SCAN": 7.15, "PBEsol": 4.97}, "axial_b_MHz": {"HSE06": 0.61, "DD-PBE0": 0.62, "r²SCAN": 0.53, "PBEsol": 0.33}, "principal_values_in_HSE06_MHz": [10.0, 8.24, 8.12], "axis_of_b_in_HSE06": "0.97 0.00 0.25", "quadrupole_coupling_eQVzz/h_MHz": {"HSE06": -14.7, "DD-PBE0": -14.7, "r²SCAN": -17.1, "PBEsol": -19.1}, "η_in_HSE06": 1.0}, {"nucleus": "⁹¹Zr", "count": 1, "place_Å": "0.10 0.00 3.11", "from_the_nearest_atom_with_the_most_spin_Å": 2.36, "neighbours": "8 O at 2.10 to 2.36 Å", "spin_on_each_atom": {"HSE06": -0.01, "DD-PBE0": -0.01, "r²SCAN": -0.01, "PBEsol": -0.008}, "spin_in_its_sphere_in_HSE06": {"s": -0.002, "p": -0.001, "d": -0.007}, "isotropic_a_MHz": {"HSE06": 6.14, "DD-PBE0": 6.14, "r²SCAN": 5.45, "PBEsol": 4.0}, "axial_b_MHz": {"HSE06": 0.34, "DD-PBE0": 0.34, "r²SCAN": 0.42, "PBEsol": 0.3}, "principal_values_in_HSE06_MHz": [6.83, 5.92, 5.67], "axis_of_b_in_HSE06": "-0.62 0.00 0.78", "quadrupole_coupling_eQVzz/h_MHz": {"HSE06": -22.0, "DD-PBE0": -22.3, "r²SCAN": -18.4, "PBEsol": -13.8}, "η_in_HSE06": 0.1}, {"nucleus": "²⁹Si", "count": 1, "place_Å": "3.47 0.00 -1.43", "from_the_nearest_atom_with_the_most_spin_Å": 3.3, "neighbours": "4 O at 1.62 to 1.63 Å", "spin_on_each_atom": {"HSE06": -0.001, "DD-PBE0": -0.001, "r²SCAN": -0.001, "PBEsol": -0.001}, "isotropic_a_MHz": {"HSE06": 1.49, "DD-PBE0": 1.42, "r²SCAN": 2.95, "PBEsol": 3.22}, "axial_b_MHz": {"HSE06": -0.33, "DD-PBE0": -0.33, "r²SCAN": -0.27, "PBEsol": -0.2}, "principal_values_in_HSE06_MHz": [1.92, 1.72, 0.84], "axis_of_b_in_HSE06": "-0.57 0.00 0.82"}, {"nucleus": "²⁹Si", "count": 2, "place_Å": "0.17 -3.30 1.54", "from_the_nearest_atom_with_the_most_spin_Å": 3.55, "neighbours": "4 O at 1.62 to 1.63 Å", "spin_on_each_atom": {"HSE06": 0.0, "DD-PBE0": 0.0, "r²SCAN": -0.001, "PBEsol": 0.0}, "isotropic_a_MHz": {"HSE06": 1.08, "DD-PBE0": 1.05, "r²SCAN": 1.64, "PBEsol": 1.86}, "axial_b_MHz": {"HSE06": -0.32, "DD-PBE0": -0.32, "r²SCAN": -0.26, "PBEsol": -0.17}, "principal_values_in_HSE06_MHz": [1.43, 1.37, 0.45], "axis_of_b_in_HSE06": "0.37 0.92 -0.09"}, {"nucleus": "²⁹Si", "count": 1, "place_Å": "3.47 0.00 4.55", "from_the_nearest_atom_with_the_most_spin_Å": 3.98, "neighbours": "4 O at 1.62 to 1.64 Å", "spin_on_each_atom": {"HSE06": 0.0, "DD-PBE0": 0.0, "r²SCAN": 0.0, "PBEsol": 0.0}, "isotropic_a_MHz": {"HSE06": 1.15, "DD-PBE0": 1.14, "r²SCAN": 1.1, "PBEsol": 0.66}, "axial_b_MHz": {"HSE06": -0.21, "DD-PBE0": -0.21, "r²SCAN": -0.17, "PBEsol": -0.13}, "principal_values_in_HSE06_MHz": [1.38, 1.32, 0.73], "axis_of_b_in_HSE06": "0.47 0.00 0.88"}], "agreement_between_methods": {"about": "Each is against HSE06. The overlap is 1 − Σ|s − s′|/Σ(|s| + |s′|) over all atoms, and is 1 where their spins are the same. The counts and the mean are over the shells above that have a principal value of 5 MHz or more in HSE06, and the mean is of the changes' sizes, in the principal value whose axis lies nearest to that of HSE06's largest. DD-PBE0 has nearly HSE06's share of exact exchange in this host, so their agreement is little test.", "DD-PBE0": {"overlap_of_the_atoms'_spins": 0.99, "shells_with_the_same_sign_of_a": "5 of 5", "same_strongest_shell": true, "mean_change_in_the_largest_principal_value_percent": 1}, "r²SCAN": {"overlap_of_the_atoms'_spins": 0.83, "shells_with_the_same_sign_of_a": "5 of 5", "same_strongest_shell": true, "mean_change_in_the_largest_principal_value_percent": 11}, "PBEsol": {"overlap_of_the_atoms'_spins": 0.64, "shells_with_the_same_sign_of_a": "5 of 5", "same_strongest_shell": true, "mean_change_in_the_largest_principal_value_percent": 29}}, "host_crystal": {"space_group": "I4_1/amd", "primitive_cell_Å": ["3.3114 3.3114 2.9940", "-3.3114 -3.3114 2.9940", "3.3114 -3.3114 -2.9940"], "supercell_matrix": [[-3, -2, -2], [2, 0, -1], [0, -1, 2]], "nearest_image_Å": 13.8}, "run_times": ["a rough start in PBEsol or PBEsol+U, an HSE06 relaxation, and the couplings in HSE06 and then in the three other methods, in VASP (180 atoms): 13,222 s on 16 vCPUs (Intel Xeon)."]}